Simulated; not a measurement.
{"formula": "CdZnO2", "space_group": "Pna2_1", "property": "point defect", "of": {"defect": "Fe on Zn's site"}, "method": {"name": "HSE06 supercell at one k-point, with the atoms held where r²SCAN left them after a search in PBEsol, and corrected for its size", "program": "VASP 6.6.1, with our DFT code for the band gap and the permittivities, and pydefect 0.10.1 for the correction", "known_error": "Twelve levels of V to Ni in five semiconductors, none an oxide or halide, lay 0.2 eV too near the valence band on average and up to 0.75."}, "notes": ["Charges from +4 to −2 were calculated, in a supercell of 64 atoms whose images lie 10.6 Å apart. There, at one mean-value k-point, away from Γ, VASP relaxed 34 defect structures with PBEsol, and then, with r²SCAN, the best at each charge that the defect held. A relaxation stops, often at its first step in the second functional, once it is predicted to gain under 4 meV more in the first or 8 meV in the second, and that gain is counted. One that runs out of steps may have up to 50 meV left. The size correction (after Kumagai and Oba) uses a static permittivity of 10.1 to 11.1 by axis, from our DFT code's perturbation theory with r²SCAN. That functional gives this crystal a direct gap of only 0.48 eV, so the permittivity is a rough one, from a coarse k-mesh that avoids the points of high symmetry.", "VASP then ran HSE06 on four of the defect's structures and on the perfect cell, with the atoms held. Those are the states that were stable in r²SCAN or might become so, with any other spin that lay lowest in PBEsol but that neither of the two could hold, and the hybrid hasn't tested any other charge. The valence-band top is the perfect cell's highest level, moved by r²SCAN's step from its k-point to the true top, and the gap of 1.6 eV is HSE06's by our DFT code.", "Where Fe has a partly filled d or f shell, its levels are less sure, since its structures and spins come from semilocal functionals, and a hybrid too can misplace such a shell.", "An electron that might trap itself beside it wasn't sought. Only the nearest neighbours are listed, so longer bonds may be left out.", "The remaining notes are on the crystal's structure and ground state.", "The gap of an oxide of Zn, Cd, In or tetravalent Sn in r²SCAN is often half the real one."], "caution": "Some of these results are doubtful; see the notes after them.", "structure": {"cell": {"a": 5.896, "b": 6.891, "c": 5.452}, "sites": [["Cd", "4a", 0.0898, 0.1229, 0], ["Zn", "4a", 0.0765, 0.6266, 0.0028], ["O", "4a", 0.0614, 0.6076, 0.3634], ["O", "4a", 0.1004, 0.1423, 0.4069]], "relaxed_in": "r²SCAN", "starting_structure": "a calculated one from the Alexandria database"}, "values": {"host_band_gap_eV": 1.6, "stable_charges": [1, 0], "further_charges_may_be_stable": true, "transition_levels": [{"charges": "+1/0", "above_valence_band_eV": null, "below_conduction_band_eV": null}]}, "ground_state": {"method": "r²SCAN", "program": "our DFT code", "energy_above_hull_meV_per_atom": 41, "magnetic_order": "none"}, "notes_on_the_results": {"notes": ["As the Fermi level rises through the gap, the defect's charge goes from +1 to 0. (+1/0) isn't settled: at a charge of 0, a further electron may well be held like the one before it, but this method can't show by how much. It isn't known whether the defect can turn negative.", "Counting from the valence-band top, the study from r²SCAN's energies, in the same gap, has (+1/0) not settled.", "At a charge of +1, with five unpaired electrons and 86% of the atoms' spin on one Fe, it has 4 O at 1.89 Å, where Zn had 4 O at 1.97 Å.", "In HSE06 some of the charge is in a band at a charge of +3, 0 and −2, so those are left out.", "These further numbers aren't settled. A state at a charge of 0 isn't counted, since some of the charge is in a band. If it is counted, then by HSE06's own states, at +3, +1, 0 and −2, (+1/0) lies 0.58 eV inside the conduction band. The energy of so spread an electron depends on the cell. At its one k-point, the perfect crystal's lowest empty level lies 0.95 eV above the conduction-band bottom, and the electron gains up to 0.15 eV by exchange with itself.", "The remaining notes are on the crystal's structure and ground state.", "Learned potentials relaxed some other structures of this formula and put them higher, and DFT didn't calculate them, so one may still be lower."]}, "run_times": {"this_property": ["Our DFT code, r²SCAN single point (16 atoms, 48 k-points): 11 s on 4 vCPUs (AMD EPYC).", "Our DFT code, HSE06 single point (16 atoms, 90 k-points): 1.8 min on 16 vCPUs (AMD EPYC).", "Our DFT code, r²SCAN single point with band energies (16 atoms, 108 k-points, bands at 4 k-points): 20 s on 4 vCPUs (AMD EPYC).", "Our DFT code, r²SCAN DFPT permittivity and Born charges with their ground state (16 atoms, 32 k-points): 2.6 min on 16 vCPUs (AMD EPYC).", "Our DFT code, r²SCAN DFPT Γ-point phonons with their ground state (16 atoms, 32 k-points): 14 min on 16 vCPUs (AMD EPYC).", "pydefect, finite-size charge corrections, 44 runs: 2 to 4 s each on 4 vCPUs, summing to 97 s.", "Its runs, timed or not, include those on the perfect crystal, and the semilocal search for the defect's structures."]}}